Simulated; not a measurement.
{"property": "adsorption energy beyond DFT", "adsorbate": "Hacac", "adsorbate_name": "acetylacetone (enol)", "adsorbate_formula": "C5H8O2", "surface": "bare Mo(110)", "series": ["Adsorption of the β-diketones on bare Mo(110), changing the end groups", "Adsorption of Hacac on the close-packed faces of bare metals, changing the metal", "Adsorption of Hacac on the metals, nitrides and oxides that meet in selective deposition, changing the surface"], "definition": "The energy of the slab with one adsorbate, less those of the relaxed clean slab and the free adsorbate, so that a negative one means binding. It has no zero-point, thermal or spin–orbit term.", "slab": "The slab was cut from the bulk crystal, with 4 atomic layers. The lowest 2 are held at the bulk's places. Its cell has 64 Mo, and one adsorbate on one side, which is 0.89 per nm².", "structures": "A value beyond DFT is from single points on r²SCAN+rVV10's lattice and structures, and not at its own minimum. The structure with the adsorbate is the lowest found in which it stays whole, from poses that learned potentials proposed. 2 of its O are each bonded to 1 Mo of the surface; 3 of its C are each bonded to 1 Mo of the surface; 1 of its C is bonded to 2 Mo of the surface; 2 of its H are each bonded to 1 Mo of the surface.", "methods": {"RPA": "Exact exchange and the RPA's correlation on PBEsol's orbitals, with PAW, cutoffs of 570 eV for the orbitals and 200 eV for the response, and the DFT code's own corrections for that cutoff and for the mesh. It takes the whole slab, without spin, in a cell 24 Å high, with a shifted 2×2 mesh, and the free adsorbate in a box. The slab has Fermi–Dirac smearing of 0.1 eV.", "the functionals": "Plane-wave PAW DFT, with a dipole correction and Gaussian smearing of 0.2 eV, extrapolated to none. r²SCAN+rVV10 relaxed the slabs at a cutoff of 570 eV with a Γ-centred 3×3 mesh. rev-vdW-DF2 and vdW-DF2 each relaxed the lowest structure and its references again, with no search of its own (so a looser form may be lower in it) and with the slab scaled to its own lattice, at 510 eV (570 for vdW-DF2). The free adsorbate is in a box, at Γ with 0.01 eV of smearing, relaxed from a conformer that the learned potential OrbMol chose. The DFT code's cutoffs are the middle of a smooth edge, and its single points have its search for lower electronic states. The slab's runs have no spin."}, "known_errors": {"beyond DFT": "This sort of face and adsorbate is unchecked against measurements. Against 16 measured energies of NH₃ and small organic molecules on Cu, Ag, Au and Pt, RPA erred by 0.12 eV (18%) on average, and missed our marks for changes between like cases; r²SCAN+rVV10 erred by 0.22 eV (31%) in the same cases. In tests of convergence alone, a finer mesh or a higher response cutoff moved the RPA by 0.01 eV (1%) on average.", "the functionals": "Against 16 measured energies of NH₃ and small organic molecules on Cu, Ag, Au and Pt, r²SCAN+rVV10 failed our check. It missed them by 0.22 eV on average (31% of their mean), always binding too strongly, and changes between like cases by 0.22 eV (42%). The other methods' errors in the energies were 11% in rev-vdW-DF2, 34% in vdW-DF2 and 55% in RPBE (4 cases). Against the RPA on its own structures, on Cu, Ru, Mo and TiN, r²SCAN+rVV10 bound molecules more strongly by 0.42 eV on average (44%, in 38 cases), and atoms and radicals by 0.45 eV (12%, in 17). rev-vdW-DF2 did so by 21% and 13%. In 70 random cases, two searches that were at least as thorough as this one differed by over 0.05 eV in five (by up to 1.2 eV, or about 50%), and in a sixth only one of them found a minimum with the molecule whole. So a lower structure is missed in a few per cent or more. In 25 cases, 1.3 to 2 times the area moved the energy by 0.02 eV on average (1%), and 0.19 at most. On ten metallic faces two more held layers moved CO's and O's energies by 0.06 eV on average (2%), and by 0.13 at most."}, "adsorption_energy_eV": {"RPA": -2.3, "r²SCAN+rVV10": -2.92, "rev-vdW-DF2": -2.56, "vdW-DF2": -1.44}, "agreement": "All the methods agree on the sign.", "structure": {"about": "In Å, from the slab's nearest atom, with z along the outward normal.", "cell_ang": [[10.891, 0.0, 0.0], [-3.63, 10.268, 0.0], [0.0, 0.0, 28.0]], "adsorbate": ["C 1.66 2.02 2.59", "C 1.57 0.64 2.02", "O 0.31 0.09 2.01", "C 2.68 -0.24 2.19", "C 2.60 -1.67 1.90", "C 3.67 -2.53 2.51", "O 1.29 -2.26 2.10", "H 2.67 2.29 2.88", "H 0.98 2.09 3.45", "H 1.25 2.85 1.93", "H 3.55 0.12 2.74", "H 4.26 -3.22 1.81", "H 4.44 -1.94 3.01", "H 3.21 -3.23 3.21", "H 0.69 -1.49 2.29"], "nearest_atoms_of_the_slab": ["Mo 0.00 0.00 0.00", "Mo 3.68 -2.59 -0.04", "Mo 1.87 2.52 -0.06", "Mo 2.81 -0.02 -0.01", "Mo 0.93 -2.63 -0.06", "Mo 4.58 -5.17 -0.16", "Mo 6.42 -2.61 -0.14", "Mo -0.90 2.55 -0.15", "Mo 5.52 -0.02 -0.13", "Mo 4.61 2.53 -0.13", "Mo -1.78 -2.62 -0.13", "Mo 1.85 -5.18 -0.13", "Mo -2.69 -0.05 -0.12", "Mo 3.67 5.09 -0.12"]}, "run_times": ["the RPA on PBEsol's orbitals, in the DFT code (79 atoms): 227 s on one H200.", "the RPA on PBEsol's orbitals, in the DFT code (64 atoms): 235 s on one H100.", "the RPA on PBEsol's orbitals, for the free adsorbate, in the DFT code (15 atoms): 66 s on one H100."]}